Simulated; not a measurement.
{"formula": "Ca2SiO4", "space_group": "P2_1/c", "property": "effective masses", "method": {"name": "r²SCAN without spin–orbit coupling or phonons, as the bare bands' conductivity masses, averaged over each edge's carriers at 300 K", "program": "The DFT code and BoltzTraP2 26.3.1", "known_error": "We have no test on bands as narrow as its holes', whose masses depend strongly on the functional, and whose real carriers often hop as small polarons, while in our tests the electrons' masses of 12 semiconductors were 8% off HSE06's."}, "notes": ["A carrier's mass is the harmonic mean over directions.", "The distance to the next band is the least at one k-point, among the states within 0.1 eV of the edge.", "Coordinates of k are in the reciprocal axes of the conventional cell.", "The remaining notes are on the crystal's structure and ground state.", "A real form can lie above another if it is made at high pressure or temperature. DFT can also misrank two forms, as r²SCAN puts rutile above anatase, and hcp Co above bcc.", "The gap in r²SCAN is typically 20 to 30% too narrow, by our tests."], "structure": {"cell": {"a": 8.336, "b": 9.636, "c": 9.965, "beta": 97.06}, "sites": [["Ca", "4e", 0.1234, 0.0491, 0.2904], ["Ca", "4e", 0.1716, 0.0788, 0.9284], ["Ca", "4e", 0.3206, 0.0745, 0.5965], ["Ca", "4e", 0.3996, 0.7171, 0.5624], ["Si", "4e", 0.0199, 0.7042, 0.9299], ["Si", "4e", 0.4519, 0.0691, 0.1934], ["O", "4e", 0.0659, 0.1217, 0.7042], ["O", "4e", 0.0393, 0.6304, 0.4019], ["O", "4e", 0.1136, 0.1926, 0.4627], ["O", "4e", 0.1912, 0.6275, -0.0174], ["O", "4e", 0.2868, -0.0139, 0.1337], ["O", "4e", 0.4006, 0.0355, 0.8308], ["O", "4e", 0.4508, 0.0905, 0.3572], ["O", "4e", 0.4611, 0.217, 0.1172]], "relaxed_in": "r²SCAN", "starting_structure": "a measured one from the Crystallography Open Database"}, "values": {"electron_mass_mₑ": 0.53, "electron_masses_by_direction_mₑ": {"at 37° from c": 0.5, "at 37° from the normal to the bc plane": 0.53, "along b": 0.55}, "electron_density_of_states_mass_mₑ": 0.52, "effective_density_of_conduction_states_at_300_K_per_cm3": 9.4e+18, "conduction_bottom_at": "Γ", "distance_to_the_next_conduction_band_eV": 1.05, "hole_mass_mₑ": 16, "hole_masses_by_direction_mₑ": {"at 3° from a": 9.1, "along b": 22, "at 3° from the normal to the ab plane": 38}, "hole_density_of_states_mass_mₑ": 17, "effective_density_of_valence_states_at_300_K_per_cm3": 1.7e+21, "valence_top_at": "near k = (0.01, 0.37, −0.05)", "distance_to_the_next_valence_band_eV": 0.0}, "ground_state": {"method": "r²SCAN", "program": "dft", "energy_above_hull_meV_per_atom": 16, "magnetic_order": "none"}, "notes_on_the_results": {"notes": ["The valence band comes within 0.02 eV of its top at Γ too.", "The remaining notes are on the crystal's structure and ground state.", "The crystal lies 16 meV per atom above another structure of this formula, a measured one (COD 9014595) in space group Pnma."]}, "run_times": {"this_property": ["r²SCAN single point with band energies, 6 runs (56 atoms, 12 k-points): from 11 s (bands at 1 k-point) to 1.9 min (bands at 320 k-points) on 16 vCPUs (AMD EPYC), summing to 7.3 min.", "BoltzTraP2, band interpolation and Boltzmann transport (56 atoms, 17 bands, 356 irreducible k-points): 4 s on 4 vCPUs (Intel Xeon).", "Together these used 2.0 vCPU-hours."]}}